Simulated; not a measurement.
{"formula": "K2NiCl6", "space_group": "Fm-3m", "property": "orbital make-up of the electronic states", "method": {"name": "r²SCAN+U+rVV10 (U = 2.4 eV on Ni), with Löwdin's projections of the states", "program": "our DFT code", "known_error": "In our tests on eleven compounds of Cr to Ni, VASP's U, which acts on other orbitals than our DFT code's, gave the d states 1 to 9 points more of the valence edge, in one made the lowest empty state another band's, and moved the d states' centre up by up to 0.4 eV and the anion's p down by up to 0.6 in the five where those were compared, while another choice of orbitals often changes a share by 10 to 60% of itself."}, "notes": ["Our DFT code projects the states on free atoms' orbitals, made orthogonal by Löwdin's method, and our own script averages over energy, so counts and shares are approximate.", "A shell's centre is the mean energy of the middle 80% of its filled states, over all its element's atoms, and its marks are the means around their 10% and 90% points. Its count includes its share of the bonds, so a formally empty shell has one too.", "Energies are from the valence-band top, and states are counted down to −12 eV, or −17 for K 3p and Cl 3p. A shell may have gaps between its marks, so its centre is a mean and needn't be a level. Weight in a distant band can pull a mark far out, and the centre too.", "The U lowers the filled states of the shell that it acts on and raises the empty ones, so these figures depend on its size.", "The shares of the highest filled and the lowest empty state are means over any states that are degenerate with them. Those within 0.3 eV can differ, since a flatter band nearby can outweigh that state.", "The rest of the states lies in shells that aren't named, such as most elements' outer s, or in no orbital, as between the atoms. Most metals' empty p shells aren't projected on, so their neighbours' counts and shares take in part of that weight.", "The remaining notes are on the crystal's structure and ground state.", "In a compound of low-spin Fe, Co or Ni without moments, the gap in r²SCAN+U+rVV10 can be too wide as well as too narrow."], "structure": {"cell": {"a": 9.455}, "sites": [["K", "8c", 0.25, 0.25, 0.25], ["Ni", "4a", 0, 0, 0], ["Cl", "24e", 0.2354, 0, 0]], "relaxed_in": "r²SCAN+U+rVV10 (U = 2.4 eV on Ni)", "starting_structure": "a calculated one from the Alexandria database"}, "values": {"filled_shells": {"K 3p": {"electrons_per_atom": 6.0, "centre_eV": -11.45, "lower_mark_eV": -11.5, "upper_mark_eV": -11.4}, "Ni 3d": {"electrons_per_atom": 8.3, "centre_eV": -3.67, "lower_mark_eV": -4.3, "upper_mark_eV": -1.6}, "Cl 3p": {"electrons_per_atom": 5.4, "centre_eV": -1.8, "lower_mark_eV": -4.1, "upper_mark_eV": -0.4}}, "shares_within_0.3_eV_of_the_valence_band_top_percent": {"Cl 3p": 100}, "shares_within_0.3_eV_of_the_conduction_band_bottom_percent": {"Cl 3p": 53, "Ni 3d": 44, "the rest": 3}, "shares_of_the_highest_filled_state_percent": {"Cl 3p": 100}, "shares_of_the_lowest_empty_state_percent": {"Cl 3p": 48, "Ni 3d": 48, "the rest": 4}}, "ground_state": {"method": "r²SCAN+U+rVV10", "program": "our DFT code", "energy_above_hull_meV_per_atom": 72, "magnetic_order": "none"}, "notes_on_the_results": {"notes": ["The highest energy at which K 3p holds most of the states is −11.35 eV, and the next band begins 6.20 eV above that."]}, "run_times": {"this_property": ["Our DFT code, r²SCAN+U+rVV10 single point with density of states (9 atoms, 6×6×6 k-mesh, 10×10×10 k-mesh for the density of states): 9 s on 16 vCPUs (Intel Xeon)."]}}